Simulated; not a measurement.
{"formula": "Ca4MnN4", "space_group": "Pnma", "property": "electric field gradients and quadrupole couplings", "method": {"name": "r²SCAN", "program": "dft", "known_error": "In our tests on 74 crystals, none a known magnet or with a U, 83 quadrupole couplings lay typically 10% from the measured ones, but small ones can be far off, and in four salts with nearly degenerate d orbitals Fe's Mössbauer splittings were mostly 1.6 to 3 times too large."}, "notes": ["The gradients are for atoms at rest. Vzz is the tensor's principal value of largest size. A coupling is the size of eQVzz/h, for the isotope's tabulated quadrupole moment Q (Stone, IAEA, INDC(NDS)-0833, 2021). A site's number counts its element's sites in the structure's order.", "The gradients are those of the magnetic state, whose order, uneven filling of the orbitals or slight distortion can give a site a gradient or an asymmetry that the structure's symmetry forbids. Where it makes a site's atoms differ, the largest is given. An NQR line leaves out the hyperfine field of that order, which would split it.", "The remaining notes are on the crystal's structure and ground state.", "r²SCAN can choose the wrong magnetic order, or give one to a crystal that really has none."], "caution": "Some of these results are doubtful; see the notes after them.", "structure": {"cell": {"a": 11.037, "b": 4.892, "c": 10.844}, "sites": [["Ca", "4c", 0.0599, 0.25, 0.1122], ["Ca", "4c", 0.2309, 0.25, 0.4748], ["Ca", "4c", 0.3696, 0.25, 0.1573], ["Ca", "4c", 0.4029, 0.25, 0.8162], ["Mn", "4c", 0.1309, 0.25, 0.8504], ["N", "4c", 0.0751, 0.25, 0.3309], ["N", "4c", 0.1762, 0.25, 0.7029], ["N", "4c", 0.2369, 0.25, 0.9746], ["N", "4c", 0.4865, 0.25, 0.6053]], "relaxed_in": "r²SCAN", "starting_structure": "a calculated one from the Materials Project"}, "values": {"sites": {"Ca1": {"Vzz_1e21_V_per_m2": -5.66, "asymmetry": 0.52, "isotope": "43Ca", "quadrupole_coupling_size_MHz": 5.58, "highest_NQR_line_MHz": 1.16}, "Ca2": {"Vzz_1e21_V_per_m2": 4.99, "asymmetry": 0.29, "isotope": "43Ca", "quadrupole_coupling_size_MHz": 4.92, "highest_NQR_line_MHz": 1.04}, "Ca3": {"Vzz_1e21_V_per_m2": -4.62, "asymmetry": 0.92, "isotope": "43Ca", "quadrupole_coupling_size_MHz": 4.56, "highest_NQR_line_MHz": 0.889}, "Ca4": {"Vzz_1e21_V_per_m2": 6.34, "asymmetry": 0.74, "isotope": "43Ca", "quadrupole_coupling_size_MHz": 6.26, "highest_NQR_line_MHz": 1.26}, "Mn": {"Vzz_1e21_V_per_m2": -6.96, "asymmetry": 0.37, "Vzz_axis": "towards a neighbouring N", "isotope": "55Mn", "quadrupole_coupling_size_MHz": 55.5, "highest_NQR_line_MHz": 16.2}, "N1": {"Vzz_1e21_V_per_m2": 3.02, "asymmetry": 0.41, "isotope": "14N", "quadrupole_coupling_size_MHz": 1.49, "highest_NQR_line_MHz": 1.27}, "N2": {"Vzz_1e21_V_per_m2": 3.33, "asymmetry": 0.87, "isotope": "14N", "quadrupole_coupling_size_MHz": 1.65, "highest_NQR_line_MHz": 1.59}, "N3": {"Vzz_1e21_V_per_m2": 0.83, "asymmetry": 0.2, "isotope": "14N", "quadrupole_coupling_size_MHz": 0.412, "highest_NQR_line_MHz": 0.33}, "N4": {"Vzz_1e21_V_per_m2": 3.37, "asymmetry": 0.49, "isotope": "14N", "quadrupole_coupling_size_MHz": 1.66, "highest_NQR_line_MHz": 1.45}}}, "ground_state": {"method": "r²SCAN", "program": "dft", "energy_above_hull_meV_per_atom": 66, "magnetic_order": "antiferromagnetic"}, "notes_on_the_results": {"notes": ["By Löwdin's projections, Mn's d orbitals hold 5.55 electrons, and dxy + dx²−y² − (dxz + dyz)/2 − dz² is +0.06, with z along the axis of Vzz. These counts move charge from anions to cations, so they compare only between sites with like neighbours, and to about 0.03 electron. A positive imbalance makes Vzz more positive, but uneven p orbitals, which aren't counted, often outweigh it.", "Where the asymmetry is near 1, Vzz's sign and axis say little.", "The remaining notes are on the crystal's structure and ground state.", "Without a U, the gap in r²SCAN of a compound with moments on an open d shell can be several times too narrow."]}, "run_times": {"this_property": ["r²SCAN single point with electric field gradients (72 atoms, 36 k-points, spin-polarised): 95 s on 16 vCPUs (AMD EPYC).", "r²SCAN single point (72 atoms, 36 k-points, spin-polarised): 2.9 min on 16 vCPUs (AMD EPYC).", "Together these used 71 vCPU-minutes."]}}